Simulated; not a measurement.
{"formula": "Y3Au4Si2", "space_group": "C2/m", "property": "orbital make-up of the electronic states", "method": {"name": "r²SCAN, with Löwdin's projections of the states", "program": "our DFT code", "known_error": "In our tests on 61 crystals, our DFT code and VASP agreed within 0.05 eV on a centre and 1 point on a share nine times in ten, but another choice of orbitals often changes a share by 10 to 60% of itself, and typically moves a centre by 0.1 eV, or by 0.3 for an early metal's d and 0.7 for a metal's p."}, "notes": ["Our DFT code projects the states on free atoms' orbitals, made orthogonal by Löwdin's method, and our own script averages over energy, so counts and shares are approximate.", "A shell's centre is the mean energy of the middle 80% of its filled states, over all its element's atoms, and its marks are the means around their 10% and 90% points. Its count includes its share of the bonds, so a formally empty shell has one too.", "Energies are from the Fermi level, and states are counted down to −12 eV, or −17 for Y 4d and Si 3p. A shell may have gaps between its marks, so its centre is a mean and needn't be a level. Weight in a distant band can pull a mark far out, and the centre too.", "Densities of states are of both spins, and are converged to about 5%, except beside narrow peaks and in dips. Those at the Fermi level are averaged over about 0.1 eV, so beside a steep edge they take in its tail.", "The rest of the states lies in shells that aren't named, such as most elements' outer s, or in no orbital, as between the atoms. Most metals' empty p shells aren't projected on, so their neighbours' counts and shares take in part of that weight.", "The d shell of Y is wide enough to take in part of the neighbours' states, so its weight in the filled states and at the Fermi level can be too high.", "These states are calculated without spin–orbit coupling, which would split Au 5d."], "structure": {"cell": {"a": 10.719, "b": 4.365, "c": 8.608, "beta": 110.95}, "sites": [["Y", "2a", 0, 0, 0], ["Y", "4i", 0.3352, 0, 0.3361], ["Au", "4i", 0.0579, 0, 0.3799], ["Au", "4i", 0.2864, 0, 0.9305], ["Si", "4i", 0.3937, 0, 0.7205]], "relaxed_in": "r²SCAN", "starting_structure": "a calculated one from the Alexandria database"}, "values": {"filled_shells": {"Y 4d": {"electrons_per_atom": 2.1, "centre_eV": -2.95, "lower_mark_eV": -7.0, "upper_mark_eV": -0.4}, "Au 5d": {"electrons_per_atom": 9.6, "centre_eV": -5.3, "lower_mark_eV": -6.5, "upper_mark_eV": -3.9}, "Si 3p": {"electrons_per_atom": 3.4, "centre_eV": -3.02, "lower_mark_eV": -6.5, "upper_mark_eV": -0.6}}, "states_at_the_fermi_level_per_eV_per_atom": 0.28, "mean_states_per_eV_per_atom_in_ranges_from_the_fermi_level": {"−1.5 to 0 eV": 0.47, "−0.3 to 0 eV": 0.32, "0 to 0.3 eV": 0.36, "0 to 1.5 eV": 0.51}, "shares_at_the_fermi_level_percent": {"Y 4d": 56, "Si 3p": 13, "Au 5d": 7, "the rest": 25}, "states_at_the_fermi_level_per_eV_per_atom_of_its_element": {"Y 4d": 0.46, "Au 5d": 0.044, "Si 3p": 0.16}}, "ground_state": {"method": "r²SCAN", "program": "our DFT code", "energy_above_hull_meV_per_atom": 31, "magnetic_order": "none"}, "notes_on_the_results": {"notes": ["Within 1.5 eV of the Fermi level the density of states, per eV and atom and averaged over about 0.1 eV, is highest (0.68) at +0.75 eV. Within 1.5 eV of the Fermi level it is lowest (0.26) at −0.05 eV."]}, "run_times": {"this_property": ["Our DFT code, r²SCAN single point with density of states (9 atoms, 405 k-points, 2,048-point k-mesh for the density of states): 36 s on 16 vCPUs (AMD EPYC)."]}}